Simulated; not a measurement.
{"formula": "La2MnAlS6", "space_group": "P2_1/c", "property": "electric field gradients and quadrupole couplings", "method": {"name": "r²SCAN", "program": "dft", "known_error": "In our tests on 74 crystals, none a known magnet or with a U, 83 quadrupole couplings lay typically 10% from the measured ones, but small ones can be far off, and in four salts with nearly degenerate d orbitals Fe's Mössbauer splittings were mostly 1.6 to 3 times too large."}, "notes": ["The gradients are for atoms at rest. Vzz is the tensor's principal value of largest size. A coupling is the size of eQVzz/h, for the isotope's tabulated quadrupole moment Q (Stone, IAEA, INDC(NDS)-0833, 2021). A site's number counts its element's sites in the structure's order.", "The remaining notes are on the crystal's structure and ground state.", "r²SCAN can choose the wrong magnetic order, or give one to a crystal that really has none."], "caution": "Some of these results are doubtful; see the notes after them.", "structure": {"cell": {"a": 6.356, "b": 7.217, "c": 11.149, "beta": 124.33}, "sites": [["La", "4e", 0.2878, 0.1052, 0.7508], ["Mn", "2a", 0, 0, 0], ["Al", "2d", 0.5, 0, 0.5], ["S", "4e", 0.1478, 0.009, 0.2477], ["S", "4e", 0.2437, 0.6711, 0.0461], ["S", "4e", 0.3554, 0.1803, 0.0462]], "relaxed_in": "r²SCAN", "starting_structure": "a calculated one from the Alexandria database"}, "values": {"sites": {"La": {"Vzz_1e21_V_per_m2": 4.18, "asymmetry": 0.87, "isotope": "139La", "quadrupole_coupling_size_MHz": 20.8, "highest_NQR_line_MHz": 4.1}, "Mn": {"Vzz_1e21_V_per_m2": -1.15, "asymmetry": 0.98, "isotope": "55Mn", "quadrupole_coupling_size_MHz": 9.18, "highest_NQR_line_MHz": 2.44}, "Al": {"Vzz_1e21_V_per_m2": -3.5, "asymmetry": 0.96, "Vzz_axis": "towards a neighbouring S", "isotope": "27Al", "quadrupole_coupling_size_MHz": 12.4, "highest_NQR_line_MHz": 3.3}, "S1": {"Vzz_1e21_V_per_m2": 7.77, "asymmetry": 0.35, "isotope": "33S", "quadrupole_coupling_size_MHz": 13.0, "highest_NQR_line_MHz": 6.65}, "S2": {"Vzz_1e21_V_per_m2": 5.95, "asymmetry": 0.25, "isotope": "33S", "quadrupole_coupling_size_MHz": 9.98, "highest_NQR_line_MHz": 5.05}, "S3": {"Vzz_1e21_V_per_m2": 7.99, "asymmetry": 0.1, "isotope": "33S", "quadrupole_coupling_size_MHz": 13.4, "highest_NQR_line_MHz": 6.72}}}, "ground_state": {"method": "r²SCAN", "program": "dft", "energy_above_hull_meV_per_atom": 52, "magnetic_order": "antiferromagnetic"}, "notes_on_the_results": {"notes": ["By Löwdin's projections, Al's p orbital along the axis of Vzz holds 0.61 electrons, and the two across it 0.55 each on average. These counts move charge from anions to cations, so they compare only between sites with like neighbours, and to about 0.03 electron. In our tests an imbalance of under 0.2 electron followed the gradient poorly.", "The gradients are those of the magnetic state, whose order, uneven filling of the orbitals or slight distortion can give a site a gradient or an asymmetry that the structure's symmetry forbids. Where it makes a site's atoms differ, the largest is given. Vzz runs from −1.15 to +1.07 at Mn. An NQR line leaves out the hyperfine field of that order, which would split it.", "Where the asymmetry is near 1, Vzz's sign and axis say little.", "The remaining notes are on the crystal's structure and ground state.", "Without a U, the gap in r²SCAN of a compound with moments on an open d shell can be several times too narrow."]}, "run_times": {"this_property": ["r²SCAN single point with electric field gradients (40 atoms, 48 k-points, spin-polarised): 1.8 min on 16 vCPUs (AMD EPYC).", "r²SCAN single point (40 atoms, 48 k-points, spin-polarised): 2.7 min on 16 vCPUs (AMD EPYC).", "Together these used 71 vCPU-minutes."]}}